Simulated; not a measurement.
{"formula": "LaInO3", "space_group": "P6_3/mmc", "property": "a calculation that gave no result", "of": {"calculation": "band gap's change with temperature"}, "method": {"name": "the non-adiabatic theory of Allen, Heine and Cardona, with r²SCAN's electrons and harmonic phonons from displaced atoms in a supercell", "program": "VASP 6.6.1, and our DFT code for the ground state and the response to a field"}, "notes": ["The remaining notes are on the crystal's structure and ground state.", "The gap in r²SCAN is typically 20 to 30% too narrow, by our tests."], "structure": {"cell": {"a": 3.837, "c": 12.318}, "sites": [["La", "2a", 0, 0, 0], ["In", "2c", "1/3", "2/3", 0.25], ["O", "2b", 0, 0, 0.25], ["O", "4f", "1/3", "2/3", 0.0818]], "relaxed_in": "r²SCAN", "starting_structure": "a calculated one from the Alexandria database"}, "ground_state": {"method": "r²SCAN", "program": "our DFT code", "energy_above_hull_meV_per_atom": 30, "magnetic_order": "none"}, "notes_on_the_results": {"notes": ["In VASP's runs for the vibrations, its electrons didn't reach self-consistency within our tolerance and number of steps.", "The remaining notes are on the crystal's structure and ground state.", "The crystal lies 30 meV per atom above another structure of this formula, a measured one (COD 2013696) in space group Pnma."]}, "run_times": {"this_calculation": ["Our DFT code, r²SCAN single point (10 atoms, 147 k-points): 7 s on 4 vCPUs (Intel Xeon).", "Our DFT code, r²SCAN DFPT permittivity and Born charges with their ground state (10 atoms, 147 k-points, further k-points of its own for the field's response): 10 s on 16 vCPUs (AMD EPYC).", "The learned potential PET-MAD, relaxation, and quasi-harmonic phonons in supercells (10-atom unit cell): 73 s on 4 vCPUs (Intel Xeon).", "The learned potential PET-OMat, relaxation, and quasi-harmonic phonons in supercells (10-atom unit cell): 1.9 min on 4 vCPUs (Intel Xeon)."]}}